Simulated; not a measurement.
{"formula": "PdCrO2", "space_group": "R-3m", "property": "relaxed structure and ground state", "method": {"name": "AM05", "program": "VASP 6.6.1", "in_general": "The crystal is relaxed with density functional theory in VASP, a plane-wave PAW code, using AM05, a GGA functional, with spin. DFT starts from a learned potential's guess (PET-MAD or PET-OMat) where that lies near the starting structure, and from the starting structure too where the guess goes far. A few collinear magnetic orders are tried wherever a moment survives, and the relaxation keeps the starting symmetry unless such an order lowers it. All this is at 0 K, for perfectly ordered crystals, without zero-point energy, spin–orbit coupling, a Hubbard U or long-range dispersion forces. VASP gives the energies, forces and stresses, and our own optimiser moves the atoms and the cell, with the stress corrected for the finite cutoff.", "caveats": ["The ground state's runs didn't search the filling of the open d or f shell, so a state of lower energy, perhaps with a gap, may have been missed."]}, "structure": {"cell": {"a": 2.857, "c": 18.246}, "sites": [["Pd", "3a", 0, 0, 0], ["Cr", "3b", 0, 0, 0.5], ["O", "6c", 0, 0, 0.1096]], "relaxed_in": "AM05", "starting_structure": "a calculated one from the Materials Project", "before_relaxation": {"space_group": "R-3m", "cell": {"a": 2.944, "c": 18.058}, "sites": [["Pd", "3a", 0, 0, 0], ["Cr", "3b", 0, 0, 0.5], ["O", "6c", 0, 0, 0.1113]]}}, "values": {"volume_Å3_per_atom": 10.75, "density_g_per_cm3": 7.35, "band_gap_eV": 0.0, "magnetic_order": "antiferromagnetic", "net_spin_moment_μB_per_formula_unit": 0.0, "largest_atomic_spin_moment_μB": 2.09}, "notes_on_the_results": {"notes": ["Relaxed PdCrO₂: space group R-3m, 4 atoms in the primitive cell, 10.75 Å³ per atom, 7.35 g/cm³", "Neighbours: Pd has 2 O at 2.00 Å (180° apart) and 6 Pd at 2.86 Å. Cr has 6 O at 1.95 Å [CrO₆ octahedron, angles 86 to 94°]. O has 3 Cr at 1.95 Å and 1 Pd at 2.00 Å. The shortest Cr–Cr distance is 2.86 Å and Pd–Cr 3.46 Å.", "Elemental O couldn't be calculated in AM05, so there is no formation energy.", "Magnetism: antiferromagnetic, with no net moment. Spins are opposed in 2/3 of the Cr–Cr pairs at 2.86 Å. The moments within atomic spheres, whose radii are about 0.4 of each atom's shortest bond and so grow with it, are Cr ±2.09 μB.", "This is the lowest state found from 13 collinear starts. On the structure relaxed from parallel spins, rougher runs with fewer k-points give the states these energies in meV per Cr, by the share of Cr–Cr pairs that are opposed: this order (2/3 at 2.92 Å, 1/3 at 5.07 Å and 2/3 at 6.20 Å), −59; 2/3 at 2.92 Å, 2/3 at 5.07 Å and 1/3 at 6.20 Å, −56; 2/3 at 2.92 Å, 2/3 at 5.07 Å and 2/3 at 6.20 Å, −49; 2/3 at 2.92 Å, 1/3 at 5.07 Å and 1/3 at 6.20 Å, −46; parallel, 0. With each relaxed and with the full k-points, this state lies 105 meV per Cr below parallel spins. The list leaves out further states, from −35 up.", "This order strains the crystal by up to 0.7% and shifts atoms by up to 0.06 Å, which is averaged out in the structure above.", "Band gap (AM05): none, so it is a metal. Its electrons could fill whole bands, but these overlap the next by at least 0.74 eV. The density of states at the Fermi level, averaged over about 0.1 eV, is 0.15 per eV per atom."]}, "run_times": {"this_calculation": ["VASP, AM05 single point, 12 runs: from 19 s (4 atoms, 100 k-points, spin-polarised, light settings) to 8.4 min (8 atoms, 1,568 k-points, spin-polarised) on 16 vCPUs, summing to 14 min.", "VASP, AM05 single point, 10 runs (16 atoms, spin-polarised): from 99 s (98 k-points, light settings) to 15 min (784 k-points) on 32 vCPUs, summing to 61 min.", "The learned potential PET-OMat, finite-difference Hessian to precondition DFT's relaxation, 10 runs: from 8 s to 12 s (both of those: 16 atoms) on 4 vCPUs (Intel Xeon), summing to 1.7 min.", "VASP, AM05 relaxation, 4 runs (spin-polarised): from 82 s (4 atoms, 400 k-points, 4 steps) to 22 min (8 atoms, 1,568 k-points, 3 steps) on 16 vCPUs, summing to 32 min.", "VASP, AM05 relaxation, 6 runs (16 atoms, spin-polarised): from 8.3 min (120 k-points, 5 steps) to 78 min (784 k-points, 4 steps) on 32 vCPUs, summing to 3.1 h.", "VASP, AM05 single point with band energies (16 atoms, 784 k-points, bands at 1,087 k-points, spin-polarised): 88 min on 32 vCPUs (AMD EPYC).", "Together these used 191 vCPU-hours."]}}